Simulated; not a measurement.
{"formula": "Li4AlIrO6", "space_group": "C2", "property": "Mössbauer parameters", "of": {"nucleus": "193Ir"}, "method": {"name": "r²SCAN", "program": "dft", "known_error": "These runs use the DFT code's usual PAW data, as the ground state did."}, "notes": ["The hyperfine field rests on the calculated magnetic order, leaves out its orbital and dipolar parts, which can be as large, and isn't given as a value. It has hardly been tested at this nucleus, and may be several times off.", "Spin–orbit coupling is left out, which can move the gradients at and beside Ir. In our tests it moved some heavy elements' by next to nothing, and Bi's in Bi₂Se₃ by over half.", "The gradients are those of the magnetic state, whose order, uneven filling of the orbitals or slight distortion can give a site a gradient or an asymmetry that the structure's symmetry forbids.", "The gradient at Ir depends on how its open d shell is filled, which spin–orbit coupling, left out here, can change. In our tests on four salts of Fe with nearly degenerate d orbitals, the splittings were mostly 1.6 to 3 times too large.", "The remaining notes are on the crystal's structure and ground state.", "Without a U, r²SCAN can turn an insulating oxide or halide with moments into a metal.", "The magnetic orders were compared without spin–orbit coupling, which is strong on Ir, and can change which is lowest.", "r²SCAN can give a metal moments that are too large, or that the real one lacks, and can choose the wrong order."], "caution": "The crystal's structure or ground state is in some doubt; see the notes after the results.", "values": {"sites": {"Ir": {"isomer_shift_mm_per_s": -0.04, "quadrupole_splitting_mm_per_s": -4.25, "Vzz_1e21_V_per_m2": -26.9, "asymmetry": 0.38, "Vzz_axis": "at 59° to its shortest bond (to O)", "contact_hyperfine_field_T": null}}}, "structure": {"cell": {"a": 5.012, "b": 8.692, "c": 5.037, "beta": 109.6}, "sites": [["Li", "2a", 0, 0, 0], ["Li", "2a", 0, 0.321, 0], ["Li", "2a", 0, 0.6581, 0], ["Li", "2b", 0, 0.1586, 0.5], ["Al", "2b", 0, 0.4932, 0.5], ["Ir", "2b", 0, 0.8262, 0.5], ["O", "4c", 0.221, 0.6544, 0.7291], ["O", "4c", 0.2385, 0.4847, 0.275], ["O", "4c", 0.2473, 0.3394, 0.7246]], "relaxed_in": "r²SCAN", "starting_structure": "a calculated one from the Open Quantum Materials Database"}, "ground_state": {"method": "r²SCAN", "program": "dft", "energy_above_hull_meV_per_atom": 18, "magnetic_order": "ferromagnetic", "kind_of_order_is_decided_in_this_method": false}, "notes_on_the_results": {"notes": ["The parameters are for atoms at rest. Velocities are for the γ ray of 73 keV. The splitting has the sign of eQVzz, for the ground level's tabulated quadrupole moment Q of +751 mb (Stone, IAEA, INDC(NDS)-0833, 2021).", "At Ir the calculation gives a contact hyperfine field of −64.1 T, counted as positive along the crystal's net spin moment.", "By Löwdin's projections in the DFT code, Ir's d orbitals hold 6.82 electrons, and dxy + dx²−y² − (dxz + dyz)/2 − dz² is −0.41, with z along the axis of Vzz. These counts move charge from anions to cations, so they compare only between sites with like neighbours, and to about 0.03 electron. A positive imbalance makes Vzz more positive, but uneven p orbitals, which aren't counted, often outweigh it.", "The isomer shift is against Ir metal, from the density at the nucleus by a straight line that is fitted to the measured shifts of 7 sites. So few sites make the known error itself unsure, and five of them are complex ions, which we calculated in salts of our own choice.", "The remaining notes are on the crystal's structure and ground state.", "The magnetic order is undecided, since the lowest states are too close to rank with confidence.", "Spin–orbit coupling takes the ground state's density of states at the Fermi level from 0.11 to 0.17 per eV per atom.", "By the formula's charges, its Ir has four 5d electrons, and in an octahedron spin–orbit coupling usually leaves such an ion with no moment (J = 0). So the real crystal may well have no moments on Ir, and no order of them. In our tests K₂OsBr₆ and Ba₂YIrO₆ kept their moments even with the coupling, though both are really non-magnetic (Warzanowski et al., doi:10.1103/PhysRevB.108.125120, 2023; and Hammerath et al., arXiv:1707.06027, 2017)."]}, "run_times": {"this_property": ["r²SCAN single point with electric field gradients (12 atoms, 2,028 k-points, spin-polarised): 2.1 min on 16 vCPUs (Intel Xeon).", "r²SCAN single point with electric field gradients on a coarser k-mesh as a check (12 atoms, 840 k-points, spin-polarised): 2.4 min on 4 vCPUs (Intel Xeon).", "r²SCAN single point (12 atoms, 10×10×10 k-mesh, spin-polarised): 50 s on 16 vCPUs (Intel Xeon).", "Together these used 56 vCPU-minutes."]}}